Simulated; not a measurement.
{"series": "Defects on Be's site in BeO, at a charge of −2, as scatterers of heat", "what_changes": "the guest", "about": "These values are gathered from the members' own records, and the series may have further members that aren't given here. A pair of members is compared in the methods that have both. The methods disagree on it if two put it in opposite orders, each by more than any stated margin, and it's otherwise too close to tell if one is within that margin. Signs are counted likewise. A percentage is null where the mean size is within the margin. Agreement between methods doesn't show that they're right.", "quantities": [{"quantity": "the thermal resistivity that 1e20 defects per cm³ add at 300 K, in m K/kW", "methods_and_checks": ["Each value is from VASP's force constants in that method, our T-matrix for one defect, and phono3py's Boltzmann equation, with our own sum over the three lowest branches. HSE06 and PBEsol take part of their force constants from r²SCAN, so the three aren't independent. Scattering by free carriers is left out, and for dopants that give them the measured added resistivity is typically four times r²SCAN's. For other impurities r²SCAN's is typically off by a factor of 1.6, either way. Both missed our pass mark of 1.5. Defects nearly always lower the conductivity, so the tally of signs says little here."], "members": [{"member": "a vacancy", "r²SCAN": 2.94, "HSE06": 2.69, "PBEsol": 2.68}, {"member": "C", "note": "In r²SCAN the guest has moved 1.7 Å off the site of the Be that it replaces, so it isn't a plain substitution, and is more like an interstitial beside a vacancy.", "r²SCAN": 5.83, "HSE06": 5.54, "PBEsol": 5.45}, {"member": "Mg", "r²SCAN": 9.01, "HSE06": 8.4, "PBEsol": 7.86}, {"member": "Zn", "r²SCAN": 7.59, "HSE06": 7.09, "PBEsol": 7.43}], "agreement": {"all methods": {"on_each_member's_sign": {"agree": 4, "disagree": 0}, "on_each_pair's_order": {"agree": 6, "disagree": 0}}, "HSE06 against r²SCAN": {"on_each_member's_sign": {"agree": 4, "disagree": 0}, "on_each_pair's_order": {"agree": 6, "disagree": 0}, "mean_difference": -0.412, "mean_absolute_difference_as_percent_of_the_mean_size": 6.5, "mean_absolute_difference_in_changes_between_members_as_percent_of_their_mean_size": 6.5}, "PBEsol against r²SCAN": {"on_each_member's_sign": {"agree": 4, "disagree": 0}, "on_each_pair's_order": {"agree": 6, "disagree": 0}, "mean_difference": -0.487, "mean_absolute_difference_as_percent_of_the_mean_size": 7.7, "mean_absolute_difference_in_changes_between_members_as_percent_of_their_mean_size": 15.5}}}, {"quantity": "the fall in the conductivity, as a mean over directions, at 300 K with 1e20 defects per cm³, in per cent", "methods_and_checks": ["Each value is from VASP's force constants in that method, our T-matrix for one defect, and phono3py's Boltzmann equation, with our own sum over the three lowest branches. HSE06 and PBEsol take part of their force constants from r²SCAN, so the three aren't independent. Scattering by free carriers is left out, and for dopants that give them the measured added resistivity is typically four times r²SCAN's. For other impurities r²SCAN's is typically off by a factor of 1.6, either way. Both missed our pass mark of 1.5. Defects nearly always lower the conductivity, so the tally of signs says little here."], "members": [{"member": "a vacancy", "r²SCAN": 50.6, "HSE06": 50.4, "PBEsol": 49.6}, {"member": "C", "note": "In r²SCAN the guest has moved 1.7 Å off the site of the Be that it replaces, so it isn't a plain substitution, and is more like an interstitial beside a vacancy.", "r²SCAN": 67.0, "HSE06": 67.6, "PBEsol": 66.6}, {"member": "Mg", "r²SCAN": 75.8, "HSE06": 76.0, "PBEsol": 74.2}, {"member": "Zn", "r²SCAN": 72.5, "HSE06": 72.8, "PBEsol": 73.1}], "agreement": {"margin": 1.0, "all methods": {"on_each_member's_sign": {"agree": 4, "disagree": 0}, "on_each_pair's_order": {"agree": 6, "disagree": 0}}, "HSE06 against r²SCAN": {"on_each_member's_sign": {"agree": 4, "disagree": 0}, "on_each_pair's_order": {"agree": 6, "disagree": 0}, "mean_difference": 0.225, "mean_absolute_difference_as_percent_of_the_mean_size": 0.5, "mean_absolute_difference_in_changes_between_members_as_percent_of_their_mean_size": 3.1}, "PBEsol against r²SCAN": {"on_each_member's_sign": {"agree": 4, "disagree": 0}, "on_each_pair's_order": {"agree": 6, "disagree": 0}, "mean_difference": -0.6, "mean_absolute_difference_as_percent_of_the_mean_size": 1.4, "mean_absolute_difference_in_changes_between_members_as_percent_of_their_mean_size": 8.9}}}, {"quantity": "the guest's mean stiffness against being moved alone, as a change in per cent from that of the atom that it replaces", "methods_and_checks": ["Each value is from VASP's force constants in that method, our T-matrix for one defect, and phono3py's Boltzmann equation, with our own sum over the three lowest branches. HSE06 and PBEsol take part of their force constants from r²SCAN, so the three aren't independent. Scattering by free carriers is left out, and for dopants that give them the measured added resistivity is typically four times r²SCAN's. For other impurities r²SCAN's is typically off by a factor of 1.6, either way. Both missed our pass mark of 1.5."], "members": [{"member": "C", "note": "In r²SCAN the guest has moved 1.7 Å off the site of the Be that it replaces, so it isn't a plain substitution, and is more like an interstitial beside a vacancy.", "r²SCAN": 123.0, "HSE06": 122.0, "PBEsol": 109.0}, {"member": "Mg", "r²SCAN": 27.0, "HSE06": 21.0, "PBEsol": 19.0}, {"member": "Zn", "r²SCAN": -16.0, "HSE06": -19.0, "PBEsol": -24.0}], "agreement": {"margin": 2.0, "all methods": {"on_each_member's_sign": {"agree": 3, "disagree": 0}, "on_each_pair's_order": {"agree": 3, "disagree": 0}}, "HSE06 against r²SCAN": {"on_each_member's_sign": {"agree": 3, "disagree": 0}, "on_each_pair's_order": {"agree": 3, "disagree": 0}, "mean_difference": -3.33, "mean_absolute_difference_as_percent_of_the_mean_size": 6.0, "mean_absolute_difference_in_changes_between_members_as_percent_of_their_mean_size": 3.6}, "PBEsol against r²SCAN": {"on_each_member's_sign": {"agree": 3, "disagree": 0}, "on_each_pair's_order": {"agree": 3, "disagree": 0}, "mean_difference": -10.0, "mean_absolute_difference_as_percent_of_the_mean_size": 18.1, "mean_absolute_difference_in_changes_between_members_as_percent_of_their_mean_size": 4.3}}}]}